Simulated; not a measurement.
{"formula": "Y2Cu5Ga5", "space_group": "Pmmm", "property": "plasma frequency and Fermi velocity", "method": {"name": "r²SCAN", "program": "The DFT code and BoltzTraP2 26.3.1", "known_error": "In our tests on 28 metals, its plasma frequencies missed the measured ones by 13% in the median and were mostly too high, most of all in the magnets Fe and FeSn, at 1.7 and 2.6 times the measured."}, "notes": ["BoltzTraP2 interpolated the bands from 1242 irreducible k-points. The sums over the Fermi surface are at 300 K, without spin–orbit coupling. The plasma frequency is Drude's, unscreened. All electrons are taken to have one mean free path λ, which isn't calculated. Correlations that make electrons heavier are left out."], "structure": {"cell": {"a": 3.958, "b": 5.221, "c": 9.294}, "sites": [["Y", "1a", 0, 0, 0], ["Y", "1g", 0, 0.5, 0.5], ["Cu", "1d", 0.5, 0, 0.5], ["Cu", "4v", 0.5, 0.2463, 0.2515], ["Ga", "1f", 0.5, 0.5, 0], ["Ga", "2q", 0, 0, 0.3335], ["Ga", "2r", 0, 0.5, 0.1855]], "relaxed_in": "r²SCAN", "starting_structure": "a calculated one from the Alexandria database"}, "values": {"plasma_frequency_eV": 4.69, "rms_fermi_velocity_1e5_m_per_s": 5.9, "resistivity_times_mean_free_path_1e-16_ohm_m2": 14.0, "lowest_plasma_frequency_eV": 4.46, "highest_plasma_frequency_eV": 5.06, "resistivity_times_mean_free_path_along_best_axis_1e-16_ohm_m2": 12.8, "resistivity_times_mean_free_path_along_worst_axis_1e-16_ohm_m2": 15.0}, "ground_state": {"method": "r²SCAN", "program": "dft", "energy_above_hull_meV_per_atom": 83, "magnetic_order": "none"}, "notes_on_the_results": {"notes": ["The plasma frequency is 5.06 eV along a, 4.53 along c and 4.46 along b, with a root mean square of 4.69. On their own k-mesh, these sums have 0.39 states per eV and atom at the Fermi level.", "The resistivity times λ is 12.8 × 10⁻¹⁶ Ω m² along a, 14.5 along c and 15.0 along b, with a harmonic mean of 14.0."]}, "run_times": {"this_property": ["r²SCAN single point with band energies, 8 runs (12 atoms, 210 k-points): from 7 s (bands at 80 k-points) to 50 s (bands at 320 k-points) on 16 vCPUs, summing to 3.1 min.", "BoltzTraP2, band interpolation and Boltzmann transport, 4 runs (12 atoms, 7 bands): from 6 s (80 irreducible k-points) to 23 s (1,242 irreducible k-points) on 4 vCPUs (AMD EPYC), summing to 47 s.", "Together these used 52 vCPU-minutes."]}}